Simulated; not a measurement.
{"material": "amorphous Si₀.₇Ga₀.₃O₁.₈₅ on SiGe", "family": "amorphous insulators on silicon, germanium and other cubic channels", "design": {"channel": "SiGe", "host": "Si", "guest": "Ga", "share": 0.3, "nitrogen": 0}, "what": "one cell of amorphous Si₀.₇Ga₀.₃O₁.₈₅", "formula": "Ga12O74Si28", "method": "Quenched from the melt with the learned potential PET-MAD, which also gave the vibrations, and relaxed with its cell in r²SCAN (our DFT code). The gap with vibrations is from one snapshot, so its difference from the gap at rest is noisy. A gap is at Γ. It passes over one filled level for every 20 anions, and up to as many empty ones that are spread over fewer than ten atoms. The optical permittivity is from r²SCAN in VASP.", "check_against_measurements": {"summary": "This method failed its check, against internal photoemission from one group on 12 channels and photoemission from seven groups on silicon. Between channels, a change in the insulator's conduction edge over the channel's valence edge was 0.68 eV off (root mean square), where 0.5 was allowed and predicting no change gives 0.70. A change of insulator was 0.69 eV off for electrons, against 0.64, and 0.87 for holes, against 0.92. Without silica, both were about twice as far off as predicting no change. Against internal photoemission, the conduction edges of insulators other than silica lay 0.5 eV too low on silicon, on average, and 0.5 eV too high on germanium. Barriers for holes were 0.7 eV too high on average, and Al₂O₃'s and HfO₂'s on silicon 0.9 to 2.3 eV too high. Nine of the alloy channels weren't compared, SiGe among them. The channel's gap, which the barrier for electrons subtracts, is unchecked, as are the density, the permittivity and the bonds.", "properties": {}}, "caveats": ["By our own rule, a cell is partly crystallised if its cations' strongest Bragg peak is over half a perfect crystal's. Glassy ones have 0.15 to 0.4 of it, and some lie between.", "The hybrid's gaps of these glasses can miss those of real films by about 2 eV either way. Silica's is 9.9 eV against a measured 8.9 (Afanas'ev and Stesmans, 2000)."], "quench_ps": 13.8, "partly_crystallised": false, "density_g_cm3": 2.66, "optical_permittivity_zz": 2.256, "gap_ev": {"r2scan": 4.168, "hse06": 5.365, "dielectric_dependent_pbe0": 8.172, "dielectric_dependent_pbe0_with_vibrations": 7.96}, "cations": {"Ga": {"anions_around": 4.083, "median_bond_angstrom": 1.835}, "Si": {"anions_around": 4.0, "median_bond_angstrom": 1.616}}, "largest_force_left_ev_angstrom": 0.02, "structure_from_learned_potential": {"lattice_angstrom": [[12.063, 0.0, 0.0], [0.0, 12.063, 0.0], [0.0, 0.0, 12.063]], "sites_fractional": [["O", 0.4061, 0.018, 0.2997], ["O", 0.4328, 0.2362, 0.2917], ["O", 0.8489, 0.6486, 0.8237], ["O", 0.5978, 0.4253, 0.2887], ["Si", 0.4719, 0.7889, 0.0481], ["Si", 0.9631, 0.7311, 0.3567], ["Ga", 0.0228, 0.5485, 0.5247], ["Si", 0.7663, 0.5175, 0.5581], ["O", 0.5168, 0.1212, 0.4617], ["O", 0.089, 0.4222, 0.4892], ["O", 0.6462, 0.0972, 0.9207], ["Si", 0.5565, 0.6533, 0.864], ["O", 0.2634, 0.7658, 0.562], ["O", 0.0423, 0.2466, 0.8486], ["O", 0.9694, 0.0395, 0.7391], ["Si", 0.8233, 0.9673, 0.1144], ["Ga", 0.7313, 0.4924, 0.2759], ["O", 0.1668, 0.5985, 0.9739], ["O", 0.3219, 0.624, 0.43], ["Ga", 0.96, 0.061, 0.2873], ["O", 0.2489, 0.253, 0.1798], ["Si", 0.1558, 0.1564, 0.1678], ["O", 0.486, 0.7161, 0.5546], ["Si", 0.7083, 0.2177, 0.9039], ["O", 0.3422, 0.7646, 0.0393], ["O", 0.3561, 0.4366, 0.2596], ["Si", 0.3169, 0.3118, 0.278], ["O", 0.8911, 0.528, 0.6107], ["O", 0.9227, 0.7166, 0.2281], ["O", 0.7997, 0.986, 0.5531], ["O", 0.6089, 0.0435, 0.643], ["O", 0.9737, 0.8728, 0.5978], ["O", 0.2843, 0.7239, 0.7908], ["Si", 0.7305, 0.3037, 0.6725], ["O", 0.4564, 0.2041, 0.6491], ["O", 0.9407, 0.3037, 0.0412], ["O", 0.458, 0.4192, 0.7299], ["O", 0.7483, 0.9519, 0.7726], ["O", 0.1013, 0.8566, 0.7653], ["Si", 0.2711, 0.9801, 0.2989], ["Si", 0.7244, 0.1211, 0.2742], ["Si", 0.7065, 0.9525, 0.6441], ["O", 0.4957, 0.9149, 0.0886], ["Si", 0.3742, 0.5141, 0.7668], ["O", 0.5918, 0.6774, 0.7387], ["O", 0.5366, 0.7676, 0.9318], ["O", 0.5271, 0.7049, 0.141], ["O", 0.6598, 0.8347, 0.6078], ["Si", 0.7911, 0.5991, 0.9332], ["O", 0.886, 0.8348, 0.404], ["Si", 0.8309, 0.3788, 0.0494], ["Si", 0.7568, 0.0236, 0.8839], ["Si", 0.4826, 0.1246, 0.336], ["O", 0.141, 0.0065, 0.6084], ["O", 0.2608, 0.4733, 0.823], ["O", 0.002, 0.0199, 0.441], ["O", 0.6574, 0.587, 0.9212], ["Si", 0.58, 0.7032, 0.2637], ["Ga", 0.2702, 0.6949, 0.9327], ["O", 0.0409, 0.491, 0.8236], ["Si", 0.556, 0.1505, 0.5865], ["Si", 0.1502, 0.4873, 0.8999], ["O", 0.7264, 0.2979, 0.0078], ["Ga", 0.9412, 0.1823, 0.7656], ["O", 0.3465, 0.5756, 0.6475], ["O", 0.1096, 0.2031, 0.5179], ["O", 0.9415, 0.6141, 0.416], ["Si", 0.3612, 0.667, 0.5532], ["O", 0.2656, 0.345, 0.5963], ["O", 0.2884, 0.8499, 0.306], ["O", 0.2183, 0.0384, 0.4079], ["Si", 0.8077, 0.727, 0.1633], ["Ga", 0.2332, 0.7464, 0.3994], ["O", 0.4392, 0.5862, 0.8647], ["O", 0.6992, 0.2396, 0.3245], ["Ga", 0.4649, 0.487, 0.3477], ["O", 0.6711, 0.2786, 0.7911], ["O", 0.7557, 0.4549, 0.4346], ["O", 0.815, 0.4312, 0.1709], ["O", 0.7139, 0.653, 0.2411], ["Si", 0.1226, 0.073, 0.4953], ["Ga", 0.4141, 0.3441, 0.6083], ["Si", 0.1769, 0.3227, 0.5015], ["Ga", 0.9603, 0.5867, 0.7463], ["Ga", 0.529, 0.9319, 0.2289], ["Si", 0.9074, 0.9283, 0.4969], ["O", 0.5853, 0.8268, 0.3142], ["O", 0.4952, 0.3914, 0.4759], ["O", 0.8254, 0.1458, 0.8708], ["O", 0.6953, 0.6305, 0.5527], ["Ga", 0.1749, 0.7456, 0.6937], ["O", 0.0595, 0.1671, 0.2614], ["O", 0.8195, 0.0626, 0.3453], ["Si", 0.0575, 0.2758, 0.9767], ["O", 0.8381, 0.4764, 0.9581], ["O", 0.5271, 0.6221, 0.35], ["O", 0.0901, 0.7645, 0.3698], ["O", 0.7083, 0.4321, 0.6439], ["O", 0.0679, 0.6415, 0.6442], ["Ga", 0.6344, 0.3412, 0.4193], ["O", 0.8556, 0.2617, 0.6698], ["O", 0.2164, 0.0348, 0.1899], ["O", 0.9458, 0.9732, 0.1651], ["O", 0.8149, 0.9547, 0.9805], ["Si", 0.6068, 0.713, 0.6125], ["O", 0.8142, 0.6768, 0.0417], ["O", 0.5929, 0.0697, 0.2718], ["Si", 0.0466, 0.9467, 0.687], ["O", 0.1093, 0.1697, 0.0436], ["O", 0.1392, 0.382, 0.9837], ["O", 0.6589, 0.2438, 0.5669], ["O", 0.7618, 0.8538, 0.16], ["O", 0.2453, 0.2989, 0.3882], ["O", 0.7553, 0.082, 0.147]]}, "structure_after_r2scan": {"lattice_angstrom": [[11.96, 0.175, -0.026], [0.175, 12.121, -0.132], [-0.026, -0.132, 12.09]], "sites_fractional": [["O", 0.406, 0.0095, 0.306], ["O", 0.4293, 0.231, 0.3152], ["O", 0.8546, 0.6403, 0.8258], ["O", 0.5924, 0.4354, 0.2875], ["Si", 0.46, 0.7819, 0.0492], ["Si", 0.9596, 0.7229, 0.3567], ["Ga", 0.0124, 0.567, 0.5159], ["Si", 0.763, 0.5169, 0.5588], ["O", 0.5445, 0.0977, 0.4554], ["O", 0.0814, 0.4397, 0.4808], ["O", 0.6498, 0.0987, 0.9187], ["Si", 0.5589, 0.6512, 0.8643], ["O", 0.2596, 0.7537, 0.5672], ["O", 0.0456, 0.2366, 0.8507], ["O", 0.968, 0.0451, 0.724], ["Si", 0.8298, 0.9683, 0.113], ["Ga", 0.7289, 0.4948, 0.2782], ["O", 0.1484, 0.591, 0.9723], ["O", 0.3334, 0.6152, 0.4347], ["Ga", 0.9589, 0.0694, 0.2873], ["O", 0.2563, 0.2448, 0.185], ["Si", 0.1591, 0.1545, 0.1709], ["O", 0.4837, 0.7184, 0.5644], ["Si", 0.7078, 0.2189, 0.9011], ["O", 0.3313, 0.7501, 0.0444], ["O", 0.3581, 0.4327, 0.2595], ["Si", 0.3176, 0.3116, 0.2834], ["O", 0.89, 0.5236, 0.6085], ["O", 0.9291, 0.7133, 0.2259], ["O", 0.8077, 0.9759, 0.5532], ["O", 0.6225, 0.0551, 0.6496], ["O", 0.0021, 0.8791, 0.5863], ["O", 0.2704, 0.7085, 0.798], ["Si", 0.7246, 0.3085, 0.6724], ["O", 0.445, 0.1982, 0.6178], ["O", 0.9428, 0.2986, 0.0431], ["O", 0.4566, 0.4018, 0.7286], ["O", 0.7574, 0.9492, 0.7726], ["O", 0.118, 0.8737, 0.762], ["Si", 0.2682, 0.9827, 0.3079], ["Si", 0.7192, 0.1228, 0.2691], ["Si", 0.7127, 0.9533, 0.645], ["O", 0.4743, 0.9099, 0.0874], ["Si", 0.3794, 0.5034, 0.7699], ["O", 0.5987, 0.685, 0.7442], ["O", 0.5258, 0.7626, 0.9338], ["O", 0.524, 0.7047, 0.1415], ["O", 0.6555, 0.8404, 0.6098], ["Si", 0.7966, 0.595, 0.9343], ["O", 0.9103, 0.8457, 0.394], ["Si", 0.8317, 0.3766, 0.0509], ["Si", 0.7638, 0.0251, 0.8823], ["Si", 0.4845, 0.1153, 0.3401], ["O", 0.1514, 0.0285, 0.6089], ["O", 0.2681, 0.4688, 0.8324], ["O", 0.0054, 0.0334, 0.4423], ["O", 0.6621, 0.5871, 0.9229], ["Si", 0.5827, 0.7068, 0.2621], ["Ga", 0.2527, 0.6858, 0.939], ["O", 0.0472, 0.4737, 0.8107], ["Si", 0.5612, 0.1493, 0.5789], ["Si", 0.1491, 0.4771, 0.898], ["O", 0.727, 0.2994, 0.0056], ["Ga", 0.9415, 0.1865, 0.7619], ["O", 0.3546, 0.5685, 0.6526], ["O", 0.1004, 0.2213, 0.5172], ["O", 0.9039, 0.6241, 0.4213], ["Si", 0.365, 0.6595, 0.5615], ["O", 0.2571, 0.3586, 0.594], ["O", 0.2632, 0.8533, 0.3252], ["O", 0.2226, 0.0591, 0.4104], ["Si", 0.8119, 0.7274, 0.1616], ["Ga", 0.2325, 0.7369, 0.4087], ["O", 0.4495, 0.5766, 0.8605], ["O", 0.6855, 0.2405, 0.3192], ["Ga", 0.4553, 0.5018, 0.3513], ["O", 0.6674, 0.2802, 0.7904], ["O", 0.75, 0.4529, 0.436], ["O", 0.8127, 0.4291, 0.1727], ["O", 0.7173, 0.6566, 0.2371], ["Si", 0.1238, 0.0921, 0.4968], ["Ga", 0.4074, 0.3441, 0.5987], ["Si", 0.1676, 0.3382, 0.4984], ["Ga", 0.9614, 0.5731, 0.7428], ["Ga", 0.5302, 0.9311, 0.2194], ["Si", 0.9225, 0.9338, 0.4945], ["O", 0.5909, 0.832, 0.308], ["O", 0.4894, 0.4022, 0.475], ["O", 0.8277, 0.1468, 0.8669], ["O", 0.6938, 0.6328, 0.5554], ["Ga", 0.1669, 0.7443, 0.6974], ["O", 0.0585, 0.1721, 0.26], ["O", 0.8167, 0.0691, 0.3436], ["Si", 0.0607, 0.2695, 0.9781], ["O", 0.8436, 0.4724, 0.9611], ["O", 0.5301, 0.6311, 0.3497], ["O", 0.0901, 0.6998, 0.389], ["O", 0.7042, 0.4375, 0.6469], ["O", 0.0582, 0.6464, 0.6463], ["Ga", 0.6258, 0.3478, 0.4131], ["O", 0.8524, 0.2672, 0.6709], ["O", 0.2156, 0.0305, 0.1952], ["O", 0.9515, 0.9755, 0.1673], ["O", 0.8239, 0.9572, 0.9787], ["Si", 0.6077, 0.7183, 0.618], ["O", 0.8202, 0.676, 0.0404], ["O", 0.5883, 0.0698, 0.2566], ["Si", 0.0618, 0.9596, 0.6809], ["O", 0.1163, 0.166, 0.0452], ["O", 0.14, 0.3755, 0.9829], ["O", 0.6537, 0.2502, 0.5662], ["O", 0.7688, 0.8562, 0.1562], ["O", 0.2359, 0.3099, 0.3863], ["O", 0.7576, 0.0834, 0.1435]]}, "run_times": ["r²SCAN and HSE06 on the channel's crystal in our DFT code (8 atoms): 40 s on 16 vCPUs (AMD EPYC).", "melt, quench and vibrations of the glass with PET-MAD, 6 runs (114 atoms): 1,283 to 2,801 s each on 4 vCPUs (AMD EPYC, Intel Xeon).", "r²SCAN relaxation of the glass in our DFT code, 6 runs (114 atoms): 145 to 784 s each on 16 vCPUs (AMD EPYC, Intel Xeon).", "levels of the glass in our DFT code, once with HSE06 and twice with dielectric-dependent PBE0, 6 runs (114 atoms): 273 to 791 s each on 16 vCPUs (AMD EPYC, Intel Xeon).", "melt and quench of the insulator on the channel with PET-MAD, 10 runs (238 atoms): 671 to 2,438 s each on 16 vCPUs (AMD EPYC, Intel Xeon).", "r²SCAN relaxation of the stack in our DFT code, 10 runs (238 atoms): 186 to 750 s each on 16 vCPUs (AMD EPYC, Intel Xeon)."]}